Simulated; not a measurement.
{"formula": "GeSi", "space_group": "F-43m", "property": "a dopant's or impurity's charge states, levels and formation energy", "of": {"defect": "W on Si's site"}, "series": ["Guests on Si's site in GeSi (F-43m)", "W on Si's site in different crystals"], "results": {"r²SCAN": {"method": {"name": "r²SCAN supercell at one k-point, searched from several starting structures in PBEsol, corrected for its size, and set against HSE06's band edges, with the energies of the states that are stable or nearly so from a larger supercell of 128 atoms at four k-points", "program": "VASP 6.6.1 for the supercells and the alignment of the band edges, and our DFT code for the host's permittivities, gap in HSE06 and competing phases, with our own scripts for the search, the relaxations and the size correction", "known_error": "As it's run here, against 33 measured levels of 4d and 5d metals on a site (21 in Si or Ge), this method was 0.18 eV off on average, or 14% of the gap (35% at worst), and mostly too high, where guessing mid-gap is 26% off. Any that it didn't find in the gap (5) count as at its edge. That passed our mark. The tests of the method as it's run here weren't blind: the calculation, and our rules for which values count, were refined after results on those cases had been seen, though nothing was fitted to them. Formation energies were checked only for 8 interstitial 3d metals in Si, and were 0.43 eV (16%) from measured ones on average, and mostly too low.", "formation_energies": "They are VASP's, all lowered by 0.05 eV, which is our DFT code's difference from it on single points at a charge of 0, each with its own elements. That is because VASP's PAW files here are lighter."}, "values": {"host_band_gap_in_HSE06_eV": 1.09, "stable_charges": [0, -1], "further_charges_may_be_stable": true, "transition_levels": [{"charges": "0/-1", "above_valence_band_eV": 1.05, "below_conduction_band_eV": 0.04}], "formation_energy_with_fermi_level_at_valence_band_top_eV": {"0": 4.53, "-1": 5.59, "-2": 7.0}, "formation_energy_with_fermi_level_in_mid_gap_eV": 4.53, "growth_for_these_energies": {"favours_the_defect": "most", "chemical_potentials_from_elements_at_0_K_eV": {"W": -0.93, "Si": 0.0}, "in_equilibrium_with": ["the phases into which the crystal would decompose, in its place", "elemental Si", "solid WSi₂ from the Materials Project"]}, "unpaired_electrons": {"0": 2, "-1": null}}, "bader_charges": {"method": "Bader's partition of r²SCAN's density in our DFT code, on VASP's structures and spins, in units of e. They are usually much smaller than formal charges.", "by_the_cell's_charge": {"0": {"guest": 0.55, "atom_that_it_replaces": 0.34, "nearest_neighbours": [{"element": "Ge", "count": 4, "mean_charge": -0.4, "in_the_perfect_crystal": -0.34}]}, "−1": {"guest": 0.47, "atom_that_it_replaces": 0.34, "nearest_neighbours": [{"element": "Ge", "count": 4, "mean_charge": -0.37, "in_the_perfect_crystal": -0.34}]}}}, "second_code": {"method": "Our DFT code repeated the stable states in r²SCAN as single points on VASP's structures and spins, with its own PAW files and its own energies of the elements. It then searched each for a lower electronic state, with the spin free and the atoms held. The structures, the band edges, any change in a larger supercell and any hydrogen-like estimate are taken from the first calculation, so those aren't checked.", "levels_above_valence_band": {"(0/−1)": {"VASP_eV": 1.05, "dft_eV": 1.07, "difference_as_percent_of_the_gap": 1.8}}, "formation_energy_from_the_elements_in_mid_gap": {"VASP_eV": 3.65, "dft_eV": 3.6, "difference_as_percent": -1.4}, "search_by_charge": {"0": "It found no state more than 0.05 eV lower.", "−1": "It found no state more than 0.05 eV lower."}}}, "HSE06": {"method": {"name": "HSE06 supercell at one k-point, with the atoms relaxed from where r²SCAN left them after a search in PBEsol, and corrected for its size, with r²SCAN's changes of energy in a larger supercell of 128 atoms at four k-points", "program": "Our DFT code, after the semilocal runs in VASP 6.6.1, with our own scripts for the search, the relaxations and the size correction", "known_error": "As it's run here, against 33 measured levels of 4d and 5d metals on a site (21 in Si or Ge), this method was 0.12 eV off on average, or 10% of the gap (32% at worst), and mostly too high, where guessing mid-gap is 26% off. Any that it didn't find in the gap (6) count as at its edge. That passed our mark. The tests of the method as it's run here weren't blind: the calculation, and our rules for which values count, were refined after results on those cases had been seen, though nothing was fitted to them."}, "values": {"host_band_gap_eV": 1.09, "stable_charges": [0, -1], "transition_levels": [{"charges": "0/-1", "above_valence_band_eV": 1.06, "below_conduction_band_eV": 0.03}]}}, "DD-RSH-CAM": {"method": {"name": "DD-RSH-CAM supercell at one k-point, with the atoms relaxed from where r²SCAN left them after a search in PBEsol, and corrected for its size, with r²SCAN's changes of energy in a larger supercell of 128 atoms at four k-points", "program": "Our DFT code, after the semilocal runs in VASP 6.6.1, with our own scripts for the search, the relaxations and the size correction", "known_error": "As it's run here, against 31 measured levels of 4d and 5d metals on a site (21 in Si or Ge), this method was 0.17 eV off on average, or 13% of the gap (32% at worst), and mostly too high, where guessing mid-gap is 25% off. Any that it didn't find in the gap (6) count as at its edge. That passed our mark. It gave no value for 2 more. The tests of the method as it's run here weren't blind: the calculation, and our rules for which values count, were refined after results on those cases had been seen, though nothing was fitted to them."}, "values": {"host_band_gap_eV": 1.01, "stable_charges": [0], "transition_levels": []}}}, "agreement": "The functionals r²SCAN, HSE06 and DD-RSH-CAM disagree on whether this defect can turn negative (an acceptor level): in r²SCAN and HSE06 it is stable at a charge of 0 and −1; in DD-RSH-CAM at 0. A level counts here however deep it is, and needn't dope the crystal. Further charges may be stable in r²SCAN. The one level that can be compared is (0/−1): r²SCAN and HSE06 put it 96% and 97% of the way up their gaps, and differ by 1% of the gap. These results aren't independent: the hybrids start from r²SCAN's structures and spins, or from each other's, and try no other charge, and r²SCAN takes HSE06's band edges.", "formation_energy_from_the_elements_in_mid_gap": {"about": "The guest comes from its element at 0 K, and any atom that it replaces returns to its own, so no compound limits their chemical potentials. The Fermi level is in the middle of HSE06's gap, and each method has its own lowest charge there. The elements have r²SCAN's structures and magnetic orders in each method, but for weak moments and moves worth under 0.05 eV, and any change that r²SCAN found in a larger supercell is added in each. Unless it's noted otherwise, the r²SCAN and rev-vdW-DF2 values are VASP's, shifted by our DFT code's difference from it on single points in r²SCAN. The HSE06 value comes from the same code and supercells as its levels, with no dispersion forces. The rev-vdW-DF2 value comes from single points in VASP on r²SCAN's structures and spins, at each charge within 0.5 eV of the lowest in r²SCAN. HSE06's and rev-vdW-DF2's formation energies haven't been checked against measurements. HSE06's value rests on elemental W, and a hybrid is poorly suited to a metal with partly filled d bands.", "r²SCAN": {"program": "VASP, shifted towards our DFT code", "charge": 0, "energy_eV": 3.6}, "HSE06": {"program": "our DFT code", "charge": 0, "energy_eV": 3.87, "by_charge_with_fermi_level_at_valence_band_top_eV": {"0": 3.87, "−1": 4.93}}, "rev-vdW-DF2": {"program": "VASP, shifted towards our DFT code", "charge": 0, "energy_eV": 3.88}, "agreement": {"on_the_sign": "they agree", "spread_eV": 0.28, "spread_as_percent_of_the_mean_size": 7}}, "explaining_quantities": {"about": "These are for the first supercell, and the charges that came out stable, except those whose energy is only an estimate. Each functional relaxes from the last one's structure, and stops once it's predicted to gain under 8 meV more (16 in r²SCAN, after its first step), so distances may be a few hundredths of an Å off its own minimum, or still the last one's. One k-point can split bonds that should be equal, by as much as 6% for a soft centre in a narrow gap, and so a splitting of that size doesn't show a real distortion. A guest's move off its site may be false too. Orbitals are Kohn–Sham ones at the supercell's one k-point, which misses the band edges, and count from that functional's own valence-band top with no correction for the cell's charge, so they aren't transition levels. The nearest atoms needn't all be bonded.", "host_band_edges_on_r²SCAN's_structure_with_the_mean_potentials_aligned": {"r²SCAN": {"valence_band_top_eV": 0.0, "conduction_band_bottom_eV": 0.78}, "HSE06": {"valence_band_top_eV": -0.21, "conduction_band_bottom_eV": 0.89}}, "host_static_permittivity_in_r²SCAN_principal_values": [13.0, 13.0, 13.0], "r²SCAN": {"moments_and_shares": "within VASP's atomic spheres", "nearest_atoms_of_the_replaced_atom_Å": {"Ge": [2.4, 2.4, 2.41, 2.4]}, "by_charge": {"0": {"nearest_atoms_Å": {"Ge": [2.47, 2.47, 2.49, 2.49]}, "guest_off_its_site_Å": 0.09, "largest_move_of_a_host_atom_Å": 0.13, "the_cell's_moment_μB": 2, "moment_on_the_guest_μB": 1.66, "highest_filled_orbital": {"eV": -0.31, "percent_on_the_guest": 8}, "lowest_empty_orbital": {"eV": 0.92, "percent_on_the_guest": 46}}, "-1": {"is_settled": false, "nearest_atoms_Å": {"Ge": [2.43, 2.43, 2.45, 2.46]}, "guest_off_its_site_Å": 0.02, "largest_move_of_a_host_atom_Å": 0.06, "the_cell's_moment_μB": 1, "moment_on_the_guest_μB": 0.88, "highest_filled_orbital": {"eV": 0.61, "percent_on_the_guest": 71}, "lowest_empty_orbital": {"eV": 1.01, "percent_on_the_guest": 68}}}}, "HSE06": {"moments_and_shares": "Hirshfeld's and Voronoi's, in our DFT code", "nearest_atoms_of_the_replaced_atom_Å": {"Ge": [2.4, 2.4, 2.41, 2.4]}, "by_charge": {"0": {"nearest_atoms_Å": {"Ge": [2.47, 2.47, 2.49, 2.5]}, "guest_off_its_site_Å": 0.11, "largest_move_of_a_host_atom_Å": 0.13, "the_cell's_moment_μB": 2, "moment_on_the_guest_μB": 1.68, "highest_filled_orbital": {"eV": -0.38, "percent_on_the_guest": 5}, "lowest_empty_orbital": {"eV": 1.25, "percent_on_the_guest": 28}}, "-1": {"nearest_atoms_Å": {"Ge": [2.44, 2.44, 2.45, 2.45]}, "guest_off_its_site_Å": 0.01, "largest_move_of_a_host_atom_Å": 0.07, "the_cell's_moment_μB": 1, "moment_on_the_guest_μB": 0.84, "highest_filled_orbital": {"eV": 0.48, "percent_on_the_guest": 51}, "lowest_empty_orbital": {"eV": 1.47, "percent_on_the_guest": 21}}}}, "DD-RSH-CAM": {"moments_and_shares": "Hirshfeld's and Voronoi's, in our DFT code", "nearest_atoms_of_the_replaced_atom_Å": {"Ge": [2.4, 2.4, 2.41, 2.4]}, "by_charge": {"0": {"nearest_atoms_Å": {"Ge": [2.47, 2.47, 2.49, 2.5]}, "guest_off_its_site_Å": 0.13, "largest_move_of_a_host_atom_Å": 0.14, "the_cell's_moment_μB": 2, "moment_on_the_guest_μB": 1.72, "highest_filled_orbital": {"eV": -0.36, "percent_on_the_guest": 5}, "lowest_empty_orbital": {"eV": 1.2, "percent_on_the_guest": 26}}}}}, "structure": {"host": {"relaxed_in": "r²SCAN", "relaxed_by": "our DFT code", "cell": {"a": 5.547}, "sites": [["Ge", "4a", 0, 0, 0], ["Si", "4c", 0.25, 0.25, 0.25]], "starting_structure": "a calculated one from the Materials Project"}, "defect_in_r²SCAN": {"supercell_vectors_Å": [[-8.32, 0.0, 8.32], [0.0, 8.32, 8.32], [-8.32, 8.32, 0.0]], "the_16_nearest_atoms_from_the_guest_by_charge_Å": {"0": [["Ge", -1.45, 1.37, 1.47], ["Ge", 1.47, 1.37, -1.44], ["Ge", -1.39, -1.52, -1.39], ["Ge", 1.4, -1.51, 1.4], ["Si", -2.79, 2.71, 0.0], ["Si", 0.0, 2.71, -2.79], ["Si", 0.02, 2.7, 2.81], ["Si", 2.81, 2.7, 0.02], ["Si", -2.77, -0.12, -2.78], ["Si", -2.78, -0.11, 2.8], ["Si", 2.79, -0.12, 2.79], ["Si", 2.8, -0.11, -2.78], ["Si", -2.77, -2.87, 0.02], ["Si", 0.02, -2.87, -2.77], ["Si", 0.01, -2.87, 2.78], ["Si", 2.78, -2.87, 0.0]], "-1, not settled": [["Ge", -1.38, 1.45, 1.38], ["Ge", 1.39, 1.44, -1.38], ["Ge", -1.39, -1.42, -1.44], ["Ge", 1.4, -1.42, 1.43], ["Si", -2.76, 0.03, 2.76], ["Si", -2.77, -2.76, -0.01], ["Si", 2.77, 0.03, -2.77], ["Si", 2.78, -2.76, 0.01], ["Si", -0.01, 2.79, -2.77], ["Si", 0.02, 2.79, 2.77], ["Si", -2.79, -0.02, -2.78], ["Si", 0.01, -2.78, -2.8], ["Si", 2.79, -0.02, 2.78], ["Si", 0.01, -2.78, 2.8], ["Si", -2.78, 2.8, 0.0], ["Si", 2.79, 2.8, 0.0]]}}}, "notes": {"on all the methods": ["Charges from +2 to −2 were calculated, in a supercell of 54 atoms whose images lie 11.8 Å apart. There, at one mean-value k-point, away from Γ, VASP relaxed 46 defect structures with PBEsol, and then, with r²SCAN, the best at each charge that the defect held. A relaxation stops, often at its first step in the second functional, once it is predicted to gain under 4 meV more in the first or 8 meV in the second (16 after its first step), and that gain is counted. One that runs out of steps may have up to 50 meV left. The size correction (after Kumagai and Oba) uses a static permittivity of 13.0. Of the structures in PBEsol, 20 began from random distortions, at charges of 0, −1 and −2. Where PBEsol left other forms near the best there, the lowest few were relaxed in r²SCAN too. Next, one in PBEsol began from the best structure of a nearby charge. Of the forms from PBEsol, the best with the guest on its site was also relaxed in r²SCAN, however high it lay, at +2. That stage found no clearly lower state that is counted.", "Only the nearest neighbours are listed, so longer bonds may be left out.", "Every value leaves out spin–orbit coupling, which in r²SCAN narrows the host's gap by 0.06 eV (7%). It is strong in the 5d shell of W, so any level or spin that involves that shell is less sure.", "The host was relaxed with its symmetry kept. On a coarser k-mesh that both codes took, VASP's gap with the supercell's PAW files differs from our DFT code's in HSE06 by +0.009 eV (+0.9%), and in DD-RSH-CAM by +0.058 eV (+5.8%). The conduction-band bottom is set by our DFT code's gap, so depths below it from VASP's cells would change by as much against VASP's own.", "DD-RSH-CAM's share of exact exchange comes from the electronic permittivity in r²SCAN, and wasn't made self-consistent. Fitted to the screening in the random-phase approximation on r²SCAN's bands, its inverse range is 1.22 Å⁻¹.", "The search can still miss a lower structure. In 91 settled defects of a random sample, twelve further random starting structures at each charge that they held lowered the least energy at some Fermi level by over 0.1 eV in 11, in r²SCAN's first supercell. The median of those falls was 0.4 eV (17% of the gap), and the largest 1.9 eV. Counting unstable charges too, 27 of 424 states fell by over 0.1 eV. This record's values include no such further random structures.", "To scale any error here, 0.1 eV is 9.1% of this crystal's gap in HSE06. The tests and other runs of ours that the methods' notes cite mostly used earlier builds of the programs."], "on r²SCAN": ["Aligned by the mean electrostatic potential, HSE06's valence-band top lies 0.21 eV below r²SCAN's, and its conduction-band bottom 0.11 eV above r²SCAN's, whose gap is 0.78 eV with the supercell's settings. Unless it is said below, a deep level stays put while those edges move, so its depth changes by that edge's shift.", "With r²SCAN, VASP also relaxed the states that are stable or nearly so in a larger supercell, of 128 atoms whose images lie 15.7 Å apart, and corrected them likewise. That changed their energies by +0.05 eV at 0 and +0.01 eV at −1. In that cell they and the perfect crystal were last relaxed with four k-points in place of one, which by itself changed their energies by up to 0.05 eV. The results include those changes, while the structures are the first cell's. Any other charge takes the change of the nearest one that was repeated. Counting from the valence-band top, the first cell alone gave no level in the gap.", "At a charge of 0, with two unpaired electrons and 86% of the atoms' spin on one W, it has 4 Ge at 2.48 Å, where Si had 4 Ge at 2.40 Å. At a charge of −1, with one unpaired electron and 85% of the atoms' spin on one W, it has 4 Ge at 2.43 to 2.46 Å, where Si had 4 Ge at 2.40 Å.", "These energies put the crystal 14 meV per atom above its competing phases of other formulas, which is within the functional's error, so it is taken as level with them, which narrows the chemical potentials' range or fixes them.", "Where W has a partly filled d or f shell, its levels are less sure, since r²SCAN misplaces such a shell. The spin isn't settled, since in the first supercell, with three unpaired electrons the charge of −1 lies only about 0.04 eV higher than with one. At a charge of +2 a state with two unpaired electrons lay lowest in PBEsol, but had some of its charge in a band. So the one that was kept, with no unpaired electrons, may be an excited state, and that charge more stable than it seems.", "No formation energy is given at a charge of +2, where the spin that lay lowest in PBEsol had some of its charge in a band, so that the one that was kept may be an excited state.", "At a charge of −2, where it isn't stable, the last carriers may be the band's own, which only so small a cell holds near the defect. The level (0/−1) lies inside r²SCAN's own conduction band, and would leave the gap if it moved with that edge to HSE06's. The level (0/−1) lies so near the conduction-band bottom that the charge −1 may not be stable.", "The chemical potentials rest on energies at 0 K in r²SCAN, by our DFT code, of the elements, the host and any competing phases, each relaxed within its symmetry and searched for lower magnetic states in small cells. Those phases were picked from lists of known and predicted crystals by earlier calculations and learned potentials' estimates, so one may have been missed. Unmeasured cells that seem to be only the host with a little of the guest weren't counted."], "on HSE06": ["Our DFT code then relaxed the perfect cell and seven of the defect's structures in HSE06, on the same lattice. The perfect cell's atoms hardly moved. The valence-band top is the perfect cell's highest level, moved by HSE06's step from its k-point to the true top, and the gap of 1.1 eV is HSE06's by our DFT code.", "At each structure's end our DFT code searched for a lower electronic state, with the net spin free. The atoms were held in that search, so it can miss a state that is lower only once they have moved. For the states that count it found none more than 0.03 eV lower.", "With r²SCAN, VASP also relaxed the states that are stable or nearly so in a larger supercell, of 128 atoms whose images lie 15.7 Å apart, and corrected them likewise. That changed their energies by +0.05 eV at 0 and +0.01 eV at −1. In that cell they and the perfect crystal were last relaxed with four k-points in place of one, which by itself changed their energies by up to 0.05 eV. HSE06 wasn't run in that cell, and its energies at those charges are given the same changes. Any other charge takes the change of the nearest one that was repeated.", "As the Fermi level rises through the gap, the defect's charge goes from 0 to −1. (0/−1) lies 1.06 eV above the valence-band top and 0.03 eV below the conduction-band bottom. No positive state was found to be stable in the gap.", "Counting from the valence-band top, the study from r²SCAN's energies, in the same gap, has (0/−1) at 1.05 eV.", "At a charge of 0, with two unpaired electrons and 83% of the atoms' spin on one W, it has 4 Ge at 2.47 to 2.50 Å, where Si had 4 Ge at 2.40 Å. At a charge of −1, with one unpaired electron and 81% of the atoms' spin on one W, it has 4 Ge at 2.44 Å, where Si had 4 Ge at 2.40 Å.", "The defect's own relaxation in HSE06 gained 0.02 eV at +2, 0.00 eV at 0, 0.00 eV at −1 and 0.01 eV at −2.", "Where W has a partly filled d or f shell, its levels are less sure, since its starting structures and spins come from semilocal functionals, and a hybrid too can misplace such a shell.", "The level (0/−1) lies so near the conduction-band bottom that the charge −1 may not be stable."], "on DD-RSH-CAM": ["Our DFT code then relaxed the perfect cell and seven of the defect's structures in DD-RSH-CAM, on the same lattice. The perfect cell's atoms hardly moved. The valence-band top is the perfect cell's highest level, moved by DD-RSH-CAM's step from its k-point to the true top, and the gap of 1.0 eV is DD-RSH-CAM's by our DFT code. DD-RSH-CAM's share of exact exchange falls from 100% at short range to 8% at long range, which is the inverse of the crystal's electronic permittivity, and is half way between at 0.4 Å.", "At each structure's end our DFT code searched for a lower electronic state, with the net spin free. The atoms were held in that search, so it can miss a state that is lower only once they have moved. For the states that count it found none more than 0.03 eV lower.", "With r²SCAN, VASP also relaxed the states that are stable or nearly so in a larger supercell, of 128 atoms whose images lie 15.7 Å apart, and corrected them likewise. That changed their energies by +0.05 eV at 0 and +0.01 eV at −1. In that cell they and the perfect crystal were last relaxed with four k-points in place of one, which by itself changed their energies by up to 0.05 eV. DD-RSH-CAM wasn't run in that cell, and its energies at those charges are given the same changes. Any other charge takes the change of the nearest one that was repeated.", "The defect is neutral at every Fermi level, with no level found in the gap. No positive state was found to be stable in the gap. No negative state was found to be stable in the gap (though the crossing (0/−1) lies only 0.03 eV inside the conduction band).", "Counting from the valence-band top, the study from r²SCAN's energies, in HSE06's gap of 1.1 eV, has (0/−1) at 1.05 eV. That puts (0/−1) 0.04 eV below HSE06's conduction-band bottom.", "At a charge of 0, with two unpaired electrons and 85% of the atoms' spin on one W, it has 4 Ge at 2.47 to 2.50 Å, where Si had 4 Ge at 2.40 Å.", "The defect's own relaxation in DD-RSH-CAM gained 0.02 eV at +2, 0.00 eV at 0, 0.00 eV at −1 and 0.01 eV at −2.", "Where W has a partly filled d or f shell, its levels are less sure, since its starting structures and spins come from semilocal functionals, and a hybrid too can misplace such a shell."]}, "run_times": ["HSE06 single point, with a search for lower states, in our DFT code (54 atoms): 12 s on one H200.", "HSE06 relaxation, with a search for lower states, in our DFT code, 8 runs (54 atoms): 13 to 32 s each on one H200.", "HSE06 band edges of the host in our DFT code (2 atoms): 5 s on 16 vCPUs (AMD EPYC).", "DD-RSH-CAM single point, with a search for lower states, in our DFT code (54 atoms): 16 s on one H200.", "DD-RSH-CAM relaxation, with a search for lower states, in our DFT code (54 atoms): 13 s on one H100.", "DD-RSH-CAM band edges of the host in our DFT code (2 atoms): 7 s on 16 vCPUs (AMD EPYC).", "DD-RSH-CAM relaxation, with a search for lower states, in our DFT code, 7 runs (54 atoms): 24 to 52 s each on one H200.", "HSE06 single point of a reference in our DFT code, 2 runs (1 to 2 atoms): 7 to 14 s each on 8 vCPUs (AMD EPYC).", "r²SCAN single point, with a search for lower states, in our DFT code, 3 runs (54 atoms): 35 to 210 s each on 8 vCPUs (AMD EPYC).", "r²SCAN single point of a reference in our DFT code, 2 runs (1 to 2 atoms): 2 to 7 s each on 8 vCPUs (AMD EPYC)."]}